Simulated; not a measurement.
{"formula": "Cd2UO5", "space_group": "C2/c", "property": "infrared spectrum", "method": {"name": "r²SCAN, from the harmonic vibrations at Γ and the Born charges", "program": "dft", "known_error": "In our tests of r²SCAN on 200 measured infrared and Raman lines of 41 crystals, half of the frequencies were within 1.6% and nine in ten within 7%, soft ones worst, but no intensity was compared with a measurement."}, "notes": ["By symmetry, the optical modes are 10Ag + 11Bg, seen in Raman spectra alone; and 12Au + 12Bu, seen in infrared spectra alone.", "Only a few kinds of bond are examined in naming a mode's motion, so it may also stretch others.", "The lines are at their harmonic, transverse frequencies. Stability away from Γ wasn't calculated. Intensities are areas, averaged over directions and for a mole of the formula as it's written. A relative one has the largest as 100, and is null where symmetry forbids the line. Brackets give the direction of the field that is absorbed. Only the main shares of the kinetic energy are given.", "In our test on UO₂F₂, two programs' U–O stretches differed by 5 to 7%.", "The values leave out spin–orbit coupling.", "The remaining notes are on the crystal's structure and ground state.", "Where empty 5f levels set the gap, that in r²SCAN can be far narrower than a hybrid functional's, and we haven't tested it against measurement.", "With spin–orbit coupling a gap in r²SCAN is usually too narrow, so it needn't be nearer the real one than the gap without."], "values": {"infrared_active_lines": 24, "strongest_line_cm-1": 513, "its_intensity_km_per_mol": 1699, "total_intensity_km_per_mol": 6504, "highest_polar_longitudinal_frequency_cm-1": 734, "lines": [{"frequency_cm-1": 32, "symmetry": "Ag", "relative_intensity": null, "raman_active": true, "kinetic_energy": "Cd 87%"}, {"frequency_cm-1": 65, "symmetry": "Au (∥ b)", "relative_intensity": 0, "raman_active": false, "kinetic_energy": "Cd 78%"}, {"frequency_cm-1": 68, "symmetry": "Bg", "relative_intensity": null, "raman_active": true, "kinetic_energy": "Cd 70%, O 30%"}, {"frequency_cm-1": 69, "symmetry": "Bu (⊥ b)", "relative_intensity": 2, "raman_active": false, "kinetic_energy": "U 53%, O 24%, Cd 23%"}, {"frequency_cm-1": 79, "symmetry": "Au (∥ b)", "relative_intensity": 0, "raman_active": false, "kinetic_energy": "U 52%, Cd 36%"}, {"frequency_cm-1": 101, "symmetry": "Bg", "relative_intensity": null, "raman_active": true, "kinetic_energy": "Cd 86%"}, {"frequency_cm-1": 101, "symmetry": "Bu (⊥ b)", "relative_intensity": 4, "raman_active": false, "kinetic_energy": "Cd 66%, U 26%"}, {"frequency_cm-1": 106, "symmetry": "Ag", "relative_intensity": null, "raman_active": true, "kinetic_energy": "Cd 91%"}, {"frequency_cm-1": 122, "symmetry": "Bg", "relative_intensity": null, "raman_active": true, "kinetic_energy": "Cd 76%, O 24%"}, {"frequency_cm-1": 127, "symmetry": "Bu (⊥ b)", "relative_intensity": 2, "raman_active": false, "kinetic_energy": "U 46%, Cd 39%, O 16%"}, {"frequency_cm-1": 145, "symmetry": "Ag", "relative_intensity": null, "raman_active": true, "kinetic_energy": "Cd 79%, O 21%"}, {"frequency_cm-1": 145, "symmetry": "Au (∥ b)", "relative_intensity": 3, "raman_active": false, "kinetic_energy": "Cd 46%, O 28%, U 26%"}, {"frequency_cm-1": 147, "symmetry": "Au (∥ b)", "relative_intensity": 3, "raman_active": false, "kinetic_energy": "U 53%, O 33%"}, {"frequency_cm-1": 149, "symmetry": "Bu (⊥ b)", "relative_intensity": 6, "raman_active": false, "kinetic_energy": "Cd 67%, O 24%"}, {"frequency_cm-1": 165, "symmetry": "Au (∥ b)", "relative_intensity": 6, "raman_active": false, "kinetic_energy": "Cd 39%, U 39%, O 21%"}, {"frequency_cm-1": 192, "symmetry": "Bg", "relative_intensity": null, "raman_active": true, "kinetic_energy": "O 54%, Cd 46%"}, {"frequency_cm-1": 195, "symmetry": "Ag", "relative_intensity": null, "raman_active": true, "kinetic_energy": "O 85%, Cd 15%"}, {"frequency_cm-1": 197, "symmetry": "Bu (⊥ b)", "relative_intensity": 22, "raman_active": false, "kinetic_energy": "O 72%, U 24%"}, {"frequency_cm-1": 203, "symmetry": "Au (∥ b)", "relative_intensity": 0, "raman_active": false, "kinetic_energy": "O 65%, Cd 22%"}, {"frequency_cm-1": 208, "symmetry": "Bg", "relative_intensity": null, "raman_active": true, "kinetic_energy": "O 96%"}, {"frequency_cm-1": 220, "symmetry": "Ag", "relative_intensity": null, "raman_active": true, "kinetic_energy": "O 82%, Cd 18%"}, {"frequency_cm-1": 223, "symmetry": "Bg", "relative_intensity": null, "raman_active": true, "kinetic_energy": "O 89%"}, {"frequency_cm-1": 235, "symmetry": "Bu (⊥ b)", "relative_intensity": 1, "raman_active": false, "kinetic_energy": "O 74%, U 20%"}, {"frequency_cm-1": 240, "symmetry": "Ag", "relative_intensity": null, "raman_active": true, "kinetic_energy": "O 97%"}, {"frequency_cm-1": 247, "symmetry": "Au (∥ b)", "relative_intensity": 5, "raman_active": false, "kinetic_energy": "O 58%, U 29%"}, {"frequency_cm-1": 266, "symmetry": "Bu (⊥ b)", "relative_intensity": 10, "raman_active": false, "kinetic_energy": "O 87%"}, {"frequency_cm-1": 279, "symmetry": "Au (∥ b)", "relative_intensity": 0, "raman_active": false, "kinetic_energy": "O 91%"}, {"frequency_cm-1": 331, "symmetry": "Bu (⊥ b)", "relative_intensity": 19, "raman_active": false, "kinetic_energy": "O 91%"}, {"frequency_cm-1": 361, "symmetry": "Bg", "relative_intensity": null, "raman_active": true, "kinetic_energy": "O 98%"}, {"frequency_cm-1": 369, "symmetry": "Ag", "relative_intensity": null, "raman_active": true, "kinetic_energy": "O 99%"}, {"frequency_cm-1": 378, "symmetry": "Au (∥ b)", "relative_intensity": 37, "raman_active": false, "kinetic_energy": "O 89%"}, {"frequency_cm-1": 389, "symmetry": "Ag", "relative_intensity": null, "raman_active": true, "kinetic_energy": "O 96%"}, {"frequency_cm-1": 409, "symmetry": "Bg", "relative_intensity": null, "raman_active": true, "kinetic_energy": "O 99%", "motion": "stretches U–O"}, {"frequency_cm-1": 428, "symmetry": "Au (∥ b)", "relative_intensity": 8, "raman_active": false, "kinetic_energy": "O 94%"}, {"frequency_cm-1": 434, "symmetry": "Bu (⊥ b)", "relative_intensity": 23, "raman_active": false, "kinetic_energy": "O 98%", "motion": "stretches U–O"}, {"frequency_cm-1": 450, "symmetry": "Bu (⊥ b)", "relative_intensity": 30, "raman_active": false, "kinetic_energy": "O 93%"}, {"frequency_cm-1": 469, "symmetry": "Bg", "relative_intensity": null, "raman_active": true, "kinetic_energy": "O 97%"}, {"frequency_cm-1": 482, "symmetry": "Ag", "relative_intensity": null, "raman_active": true, "kinetic_energy": "O 98%"}, {"frequency_cm-1": 487, "symmetry": "Bg", "relative_intensity": null, "raman_active": true, "kinetic_energy": "O 99%", "motion": "stretches U–O"}, {"frequency_cm-1": 513, "symmetry": "Bu (⊥ b)", "relative_intensity": 100, "raman_active": false, "kinetic_energy": "O 93%", "motion": "stretches U–O"}, {"frequency_cm-1": 587, "symmetry": "Au (∥ b)", "relative_intensity": 0, "raman_active": false, "kinetic_energy": "O 91%", "motion": "stretches U–O"}, {"frequency_cm-1": 617, "symmetry": "Bu (⊥ b)", "relative_intensity": 33, "raman_active": false, "kinetic_energy": "O 91%", "motion": "stretches U–O"}, {"frequency_cm-1": 627, "symmetry": "Au (∥ b)", "relative_intensity": 68, "raman_active": false, "kinetic_energy": "O 91%", "motion": "stretches U–O"}, {"frequency_cm-1": 716, "symmetry": "Ag", "relative_intensity": null, "raman_active": true, "kinetic_energy": "O 100%", "motion": "stretches U–O"}, {"frequency_cm-1": 719, "symmetry": "Bg", "relative_intensity": null, "raman_active": true, "kinetic_energy": "O 100%", "motion": "stretches U–O"}]}, "structure": {"cell": {"a": 11.642, "b": 5.368, "c": 8.045, "beta": 111.25}, "sites": [["Cd", "8f", 0.1503, 0.4813, 0.2776], ["U", "4a", 0, 0, 0], ["O", "4e", 0, 0.1943, 0.25], ["O", "8f", 0.0906, 0.2954, 0.9681], ["O", "8f", 0.1656, 0.1723, 0.6377]], "relaxed_in": "r²SCAN", "starting_structure": "a calculated one from the Materials Project"}, "ground_state": {"method": "r²SCAN", "program": "dft", "energy_above_hull_meV_per_atom": 22, "magnetic_order": "none"}, "notes_on_the_results": {"notes": ["The Born charges, as means over directions and each element's atoms, are 2.57 for Cd, 5.83 for U and −2.19 for O. A line's dipole needn't follow from the mean Born charges, since their principal values run from −3.92 to −0.95 for O."]}, "run_times": {"this_property": ["r²SCAN DFPT Γ-point phonons, permittivity and Born charges with their ground state (16 atoms, 72 k-points, 288-point k-mesh for the field's response in a reduced basis): 12 min on 16 vCPUs (AMD EPYC)."]}}